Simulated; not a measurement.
{"material": "amorphous SiO₂/largely crystalline HfO₂ with an oxide layer of 75% Ba and 25% Y", "family": "dipole layers between amorphous silica and largely crystalline hafnia", "design": {"dopant": "Ba", "codopant": "Y", "share": 25}, "added_cations_1e14_per_cm2": {"Ba": 5.44, "Y": 1.81}, "method": "Learned potentials made this structure. NEP89 quenched the two films, and PET-MAD relaxed them, and then, with every mass set to 25 u, melted the middle of the stack at 5000 K, held it at 3200 K for 4.5 ps, cooled it to 1400 K in 9 ps and then to 100 K, and relaxed it. r²SCAN at 500 eV (PAW, Γ point, dipole correction) then relaxed it for up to 12 steps, towards 0.12 eV/Å. Atoms tagged 0 stayed where the potentials put them, and those tagged 2 moved as one body. The undoped stacks' and crystalline oxides' values were calculated beforehand in the DFT code, with the same PAW files. A threshold shift is the vacuum step of a blank, which is the same stack with a layer of HfO₂, less this stack's.", "check_against_measurements": "This method missed its check: for six elements, differences between mean shifts were 0.32 V off, where 0.25 was allowed and predicting no change gives 0.44. That supports a large change's direction, and not its size. The other quantities are unchecked. No measured shift was compared for Ba. Measured with Y alone, in other stacks: −0.14 V for 0.1 nm of its oxide, and −0.22 V for 0.7 nm (Zheng et al., IEEE Transactions on Electron Devices, 2022).", "limits": "There is no silicon channel, gate metal or fixed charge, and the layer was put at the interface by hand. The potentials have no explicit long-range electrostatics. PET-MAD's energies favour large dipoles more than r²SCAN's do, so it probably exaggerates differences between layers. The slab's free faces can set its gap. The melt's height is fixed by an assumed volume for each oxide, which the added thickness mostly repeats.", "note": "This is one small glass. Its step scatters from glass to glass by 0.6 to 1.2 V, depending on the layer, so only the mean of many is a prediction. A state's shares are as the DFT code divides it among the atoms, and another division would give other shares.", "zero_of_the_shifts": "The blank only adds HfO₂ to HfO₂, which should shift nothing, yet its vacuum step lies 0.26 ± 0.05 V from that of the stack with no layer, for an unknown cause. So the zero of these shifts is unsure by about that much, and those from the blank were mostly more negative than the measured ones.", "threshold_shift_of_all_cells_V": {"mean": -1.22, "standard_error": 0.086, "cells": 128, "mean_from_the_stack_with_no_layer": -0.955}, "r2SCAN": {"vacuum_step_hafnia_less_silica_eV": 0.048, "slab_gap_eV": 3.811, "highest_filled_state_shares": {"O": 0.94, "Si": 0.0, "Hf": 0.04, "Y": 0.0, "Ba": 0.02}, "lowest_empty_state_shares": {"O": 0.68, "Si": 0.24, "Hf": 0.01, "Y": 0.0, "Ba": 0.08}, "threshold_shift_V": -1.193, "largest_force_left_eV_per_angstrom": 1.252, "dopants": {"Ba": {"effective_coordination_number": 5.64, "oxygen_bond_angstrom": 2.708, "share_of_its_oxygens_on_Si": 0.46, "share_of_its_oxygens_on_Hf": 0.54}, "Y": {"effective_coordination_number": 6.08, "oxygen_bond_angstrom": 2.29, "share_of_its_oxygens_on_Si": 0.08, "share_of_its_oxygens_on_Hf": 0.92}}, "Si_O_Si_bridges": 45, "oxygens_on_one_Si": 6, "O_O_bonds": 0}, "structure_from_the_learned_potentials": {"cell_angstrom": [10.5, 10.5, 30.0], "elements": "O O O O O O O O O Si O O Si Si O Si Si Si O O O O O O O Si O O O O O Si O O O O O O O O O O Si Si Si O Si O O O Si O O O Si Si O O Si Si Si O Si O Si Si O O Si O Si Si O Hf O O Hf Hf Hf O O Hf Hf O O O O Hf O O O O Hf Hf Hf Hf Hf O O O O Hf Hf O O O Hf O Hf O O O Hf Hf O O Hf O O Hf O Hf O O O Hf Hf O O O O O O Hf O O O O O O O O O O Y Ba Ba O O O Ba Ba O O O Y O O Ba O Ba", "tags": "01101110110101000101001000100111001000011100110111111101000100000100111121112212122111121122111111222112222212221121222222121221111122122212111111111111111111111", "positions_angstrom": [[2.528, 2.356, 8.006], [2.273, 7.447, 11.066], [8.386, 0.746, 10.587], [9.384, 2.866, 5.733], [4.204, 2.527, 13.077], [6.234, 8.653, 10.943], [0.306, 7.662, 12.621], [5.701, 1.542, 8.391], [4.14, 1.836, 10.502], [1.431, 6.566, 12.156], [9.777, 0.232, 6.003], [0.57, 5.283, 11.557], [1.121, 2.605, 8.78], [9.201, 7.709, 12.321], [4.651, 5.591, 5.464], [5.046, 5.304, 8.618], [5.757, 1.38, 6.779], [9.288, 9.94, 10.169], [10.267, 6.33, 7.819], [0.034, 10.33, 11.203], [6.161, 8.542, 8.121], [0.676, 4.146, 8.624], [7.024, 7.664, 15.644], [8.3, 8.687, 6.452], [2.06, 7.514, 8.604], [2.782, 2.344, 6.388], [2.358, 0.725, 12.134], [6.246, 7.569, 5.678], [6.214, 5.723, 7.586], [8.909, 8.489, 10.904], [1.928, 9.925, 9.744], [9.483, 4.964, 11.394], [2.756, 3.814, 5.7], [6.211, 10.37, 6.304], [7.846, 1.911, 13.191], [10.495, 1.789, 7.939], [9.468, 9.701, 8.458], [2.093, 6.323, 6.294], [4.251, 1.66, 6.165], [4.08, 8.862, 9.6], [1.19, 2.016, 10.255], [4.574, 7.788, 12.798], [6.706, 8.83, 6.624], [8.045, 3.649, 6.32], [2.56, 8.432, 9.807], [4.785, 10.491, 12.211], [3.29, 5.213, 6.282], [6.458, 9.411, 13.652], [8.704, 6.101, 12.336], [5.121, 6.542, 9.686], [3.929, 1.342, 12.063], [5.298, 3.999, 9.51], [6.662, 2.479, 10.838], [8.733, 8.386, 13.694], [1.117, 7.121, 7.333], [8.015, 2.037, 11.623], [1.428, 1.684, 5.739], [7.371, 4.934, 5.492], [9.78, 4.975, 8.585], [1.437, 0.519, 10.828], [6.162, 5.963, 5.981], [6.855, 2.518, 6.343], [9.676, 9.382, 6.887], [8.59, 4.231, 7.76], [10.389, 1.69, 6.307], [5.511, 8.157, 9.574], [3.717, 4.89, 7.812], [0.492, 8.458, 6.642], [5.458, 9.031, 12.418], [9.057, 5.427, 9.924], [5.463, 2.396, 9.761], [7.539, 8.903, 14.732], [3.536, 9.045, 24.536], [5.154, 1.372, 20.278], [8.539, 0.033, 18.789], [5.981, 7.643, 18.648], [1.787, 2.645, 24.106], [1.788, 7.894, 24.104], [8.617, 1.413, 20.335], [7.039, 6.604, 24.473], [0.002, 0.574, 20.798], [3.536, 5.23, 23.006], [5.287, 7.893, 24.105], [10.35, 2.681, 16.352], [0.468, 7.75, 16.54], [3.553, 0.088, 20.908], [7.123, 5.323, 20.717], [0.041, 10.48, 23.005], [7.052, 2.635, 16.732], [10.482, 5.865, 20.708], [0.035, 3.795, 24.53], [5.286, 9.36, 22.717], [1.916, 1.258, 20.334], [10.454, 8.833, 18.011], [5.325, 6.519, 20.298], [1.987, 6.686, 20.336], [6.78, 3.614, 18.49], [3.751, 7.78, 20.237], [0.038, 6.606, 24.472], [3.538, 1.355, 24.479], [1.788, 4.109, 22.714], [5.897, 6.491, 16.803], [1.553, 1.732, 17.077], [8.789, 9.364, 22.713], [1.789, 1.382, 22.524], [8.79, 6.635, 22.518], [8.787, 2.643, 24.099], [0.038, 9.047, 24.53], [7.072, 9.207, 19.357], [7.034, 3.794, 24.526], [5.284, 1.381, 22.518], [7.038, 1.354, 24.47], [8.572, 6.65, 20.507], [3.353, 3.885, 18.982], [5.287, 6.632, 22.521], [0.168, 0.066, 17.04], [5.285, 2.644, 24.1], [8.786, 4.112, 22.711], [8.793, 1.384, 22.517], [0.037, 5.229, 23.004], [1.79, 6.631, 22.521], [7.037, 10.477, 23.004], [1.398, 8.325, 19.256], [3.537, 3.796, 24.532], [8.862, 7.895, 18.946], [7.036, 5.229, 23.004], [3.537, 10.478, 23.01], [8.785, 2.762, 18.847], [2.111, 5.564, 18.716], [4.115, 7.546, 16.866], [2.393, 0.434, 18.531], [5.452, 10.332, 18.862], [1.79, 9.358, 22.712], [8.788, 7.896, 24.101], [7.027, 7.919, 20.905], [3.537, 6.604, 24.476], [0.038, 1.354, 24.476], [5.285, 4.11, 22.71], [3.5, 2.605, 20.569], [7.038, 9.045, 24.53], [4.986, 2.563, 18.542], [2.472, 0.843, 15.626], [5.11, 5.141, 18.693], [3.568, 5.336, 20.867], [3.663, 9.049, 18.484], [4.7, 2.054, 15.563], [7.867, 4.043, 14.758], [6.833, 2.563, 20.348], [8.164, 10.065, 15.638], [2.321, 6.019, 13.336], [0.843, 9.699, 14.562], [4.663, 5.365, 12.568], [7.048, 0.114, 20.899], [2.834, 3.403, 17.024], [7.544, 5.277, 17.571], [8.75, 1.24, 16.907], [1.39, 2.798, 19.11], [9.062, 3.419, 11.572], [10.258, 4.674, 18.03], [5.406, 5.147, 15.39], [2.519, 5.929, 15.918]]}, "structure_after_r2SCAN": {"cell_angstrom": [10.5, 10.5, 30.0], "elements": "O O O O O O O O O Si O O Si Si O Si Si Si O O O O O O O Si O O O O O Si O O O O O O O O O O Si Si Si O Si O O O Si O O O Si Si O O Si Si Si O Si O Si Si O O Si O Si Si O Hf O O Hf Hf Hf O O Hf Hf O O O O Hf O O O O Hf Hf Hf Hf Hf O O O O Hf Hf O O O Hf O Hf O O O Hf Hf O O Hf O O Hf O Hf O O O Hf Hf O O O O O O Hf O O O O O O O O O O Y Ba Ba O O O Ba Ba O O O Y O O Ba O Ba", "tags": "01101110110101000101001000100111001000011100110111111101000100000100111121112212122111121122111111222112222212221121222222121221111122122212111111111111111111111", "positions_angstrom": [[2.528, 2.356, 8.006], [2.288, 7.43, 11.033], [8.384, 0.653, 10.541], [9.384, 2.866, 5.733], [4.27, 2.509, 13.098], [6.294, 8.584, 10.94], [0.499, 7.338, 12.69], [5.701, 1.542, 8.391], [4.252, 1.774, 10.558], [1.581, 6.331, 11.993], [9.777, 0.232, 6.003], [0.625, 5.157, 11.337], [1.121, 2.605, 8.78], [9.44, 7.642, 12.325], [4.651, 5.591, 5.464], [5.046, 5.304, 8.618], [5.757, 1.38, 6.779], [9.36, 9.88, 10.165], [10.267, 6.33, 7.819], [0.072, 10.362, 11.187], [6.161, 8.542, 8.121], [0.676, 4.146, 8.624], [7.612, 7.223, 15.354], [8.3, 8.687, 6.452], [2.06, 7.514, 8.604], [2.782, 2.344, 6.388], [2.461, 0.648, 12.097], [6.246, 7.569, 5.678], [6.214, 5.723, 7.586], [9.148, 8.372, 10.865], [1.955, 9.914, 9.726], [9.515, 4.911, 11.341], [2.756, 3.814, 5.7], [6.211, 10.37, 6.304], [7.823, 1.794, 13.086], [10.495, 1.789, 7.939], [9.468, 9.701, 8.458], [2.093, 6.323, 6.294], [4.251, 1.66, 6.165], [4.114, 8.862, 9.608], [1.231, 2.014, 10.253], [4.449, 7.819, 12.746], [6.706, 8.83, 6.624], [8.045, 3.649, 6.32], [2.592, 8.432, 9.799], [4.964, 10.476, 12.305], [3.29, 5.213, 6.282], [6.538, 9.054, 13.639], [8.832, 6.053, 12.329], [5.129, 6.539, 9.677], [4.003, 1.287, 12.121], [5.259, 3.999, 9.536], [6.773, 2.52, 10.725], [8.974, 8.542, 13.554], [1.117, 7.121, 7.333], [8.063, 1.957, 11.545], [1.428, 1.684, 5.739], [7.371, 4.934, 5.492], [9.78, 4.975, 8.585], [1.492, 0.511, 10.826], [6.162, 5.963, 5.981], [6.855, 2.518, 6.343], [9.676, 9.382, 6.887], [8.59, 4.231, 7.76], [10.389, 1.69, 6.307], [5.541, 8.147, 9.578], [3.717, 4.89, 7.812], [0.492, 8.458, 6.642], [5.512, 8.936, 12.401], [8.992, 5.373, 9.906], [5.492, 2.392, 9.752], [7.759, 8.642, 14.634], [4.326, 8.047, 23.878], [6.007, 0.551, 19.707], [9.387, -0.68, 18.117], [6.501, 7.066, 18.078], [2.577, 1.647, 23.448], [2.578, 6.896, 23.445], [9.484, 0.539, 19.747], [7.829, 5.606, 23.814], [0.828, -0.375, 20.146], [4.326, 4.232, 22.347], [6.078, 6.895, 23.446], [11.322, 1.99, 15.74], [1.316, 6.869, 16.202], [4.339, -0.84, 20.192], [7.784, 4.348, 20.169], [0.831, 9.482, 22.347], [8.123, 2.414, 16.375], [11.244, 4.97, 19.968], [0.825, 2.797, 23.871], [6.076, 8.362, 22.058], [2.71, 0.372, 19.706], [11.323, 8.194, 17.5], [6.101, 5.73, 19.726], [2.726, 5.799, 19.721], [7.723, 3.019, 18.276], [4.484, 6.89, 19.797], [0.828, 5.608, 23.814], [4.329, 0.357, 23.82], [2.578, 3.111, 22.056], [6.373, 5.932, 16.366], [2.441, 0.931, 16.413], [9.58, 8.366, 22.054], [2.58, 0.384, 21.866], [9.581, 5.637, 21.86], [9.577, 1.645, 23.441], [0.828, 8.049, 23.872], [7.901, 8.448, 18.657], [7.825, 2.796, 23.867], [6.074, 0.383, 21.86], [7.829, 0.356, 23.811], [9.297, 5.688, 19.618], [4.206, 3.047, 18.446], [6.077, 5.634, 21.862], [0.907, -0.708, 16.204], [6.076, 1.646, 23.441], [9.577, 3.114, 22.053], [9.583, 0.386, 21.858], [0.827, 4.231, 22.346], [2.58, 5.633, 21.862], [7.828, 9.479, 22.345], [2.182, 7.498, 18.784], [4.328, 2.798, 23.873], [9.734, 7.296, 18.384], [7.826, 4.231, 22.346], [4.328, 9.48, 22.351], [9.72, 2.021, 18.423], [2.977, 4.727, 18.074], [4.653, 6.814, 16.207], [2.932, -0.552, 17.885], [6.235, 9.645, 18.25], [2.58, 8.36, 22.054], [9.579, 6.898, 23.442], [7.807, 6.98, 20.116], [4.327, 5.606, 23.818], [0.828, 0.356, 23.817], [6.075, 3.112, 22.051], [4.305, 1.678, 19.978], [7.828, 8.047, 23.871], [5.957, 1.936, 18.108], [3.574, 0.079, 15.105], [5.935, 4.49, 17.974], [4.386, 4.386, 20.2], [4.426, 8.294, 18.153], [5.871, 1.288, 15.064], [8.679, 3.881, 14.47], [7.729, 1.67, 19.885], [7.997, 9.86, 15.637], [2.606, 5.647, 12.953], [2.63, 8.456, 14.273], [5.166, 5.194, 12.38], [7.886, -0.82, 20.244], [3.788, 2.551, 16.473], [8.635, 4.882, 17.849], [9.606, 0.681, 16.353], [2.288, 1.945, 18.473], [9.118, 3.353, 11.563], [11.167, 3.835, 17.463], [6.224, 4.627, 14.849], [3.184, 4.84, 15.416]]}, "run_times": ["melt and quench of 2 cells with the learned potential PET-MAD, 64 runs (161 atoms): 1,936 to 6,638 s each on 4 vCPUs (AMD EPYC, Intel Xeon).", "r²SCAN relaxation, 128 runs (161 atoms): 107 to 960 s each on 16 vCPUs (AMD EPYC, Intel Xeon).", "HSE06 single point, 4 runs (161 atoms): 423 to 945 s each on 16 vCPUs (AMD EPYC, Intel Xeon)."]}